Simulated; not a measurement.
{"formula": "CaPd2Al10", "space_group": "Cmcm", "property": "orbital make-up of the electronic states", "method": {"name": "r²SCAN, with Löwdin's projections of the states", "program": "our DFT code", "known_error": "In our tests on 61 crystals, our DFT code and VASP agreed within 0.05 eV on a centre and 1 point on a share nine times in ten, but another choice of orbitals often changes a share by 10 to 60% of itself, and typically moves a centre by 0.1 eV, or by 0.3 for an early metal's d and 0.7 for a metal's p."}, "notes": ["Our DFT code projects the states on free atoms' orbitals, made orthogonal by Löwdin's method, and our own script averages over energy, so counts and shares are approximate.", "A shell's centre is the mean energy of the middle 80% of its filled states, over all its element's atoms, and its marks are the means around their 10% and 90% points. Its count includes its share of the bonds, so a formally empty shell has one too.", "Energies are from the Fermi level, and states are counted down to −12 eV, or −17 for Al 3p. A shell may have gaps between its marks, so its centre is a mean and needn't be a level. Weight in a distant band can pull a mark far out, and the centre too.", "Densities of states are of both spins, and are converged to about 5%, except beside narrow peaks and in dips. Those at the Fermi level are averaged over about 0.1 eV, so beside a steep edge they take in its tail.", "The rest of the states lies in shells that aren't named, such as most elements' outer s, or in no orbital, as between the atoms. Most metals' empty p shells aren't projected on, so their neighbours' counts and shares take in part of that weight.", "The empty d shell of Ca is projected on for the shares, and not for the counts.", "The d shell of Ca is wide enough to take in part of the neighbours' states, so its weight at the Fermi level can be too high."], "structure": {"cell": {"a": 9.091, "b": 10.305, "c": 9.251}, "sites": [["Ca", "4c", 0, 0.1235, 0.25], ["Pd", "8d", 0.25, 0.25, 0], ["Al", "8e", 0.2204, 0, 0], ["Al", "8f", 0, 0.1597, 0.6038], ["Al", "8f", 0, 0.3856, 0.0629], ["Al", "8g", 0.1439, 0.6212, 0.25], ["Al", "8g", 0.2341, 0.3696, 0.25]], "relaxed_in": "r²SCAN", "starting_structure": "a calculated one from the Alexandria database"}, "values": {"filled_shells": {"Pd 4d": {"electrons_per_atom": 9.3, "centre_eV": -4.89, "lower_mark_eV": -6.4, "upper_mark_eV": -3.1}, "Al 3p": {"electrons_per_atom": 2.2, "centre_eV": -4.36, "lower_mark_eV": -8.6, "upper_mark_eV": -1.1}}, "states_at_the_fermi_level_per_eV_per_atom": 0.34, "mean_states_per_eV_per_atom_in_ranges_from_the_fermi_level": {"−1.5 to 0 eV": 0.26, "−0.3 to 0 eV": 0.33, "0 to 0.3 eV": 0.34, "0 to 1.5 eV": 0.42}, "shares_at_the_fermi_level_percent": {"Al 3p": 50, "Pd 4d": 8, "Ca 3d": 7, "the rest": 35}, "states_at_the_fermi_level_per_eV_per_atom_of_its_element": {"Ca 3d": 0.29, "Pd 4d": 0.18, "Al 3p": 0.22}}, "ground_state": {"method": "r²SCAN", "program": "our DFT code", "energy_above_hull_meV_per_atom": 36, "magnetic_order": "none"}, "notes_on_the_results": {"notes": ["Within 1.5 eV of the Fermi level the density of states, per eV and atom and averaged over about 0.1 eV, is highest (0.47) at +1.40 eV. Within 1.5 eV of the Fermi level it is lowest (0.19) at −0.65 eV."]}, "run_times": {"this_property": ["Our DFT code, r²SCAN single point with density of states, 2 runs (26 atoms, 100 k-points, 700-point k-mesh for the density of states): 38 to 51 s each on 16 vCPUs (AMD EPYC).", "Of these, the runs added for the analysis of the shells (methods run: r²SCAN) used 10 vCPU-minutes.", "Of these, the runs added for the analysis of the Fermi level (methods run: r²SCAN) used 14 vCPU-minutes.", "A calculation may also rest on runs that weren't added for it."]}}